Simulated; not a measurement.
{"formula": "LiNbO3", "space_group": "R-3", "property": "point defect", "of": {"defect": "interstitial Li"}, "method": {"name": "DD-RSH-CAM supercell at one k-point, with the atoms held where r²SCAN left them after a search in PBEsol, and corrected for its size", "program": "VASP 6.6.1, with our DFT code for the band gap and the permittivities, and pydefect 0.10.1 for the correction", "known_error": "This sort of defect wasn't checked systematically, but donors' levels deeper than 0.1 eV were 0.4 eV from measured ones on average, and anion vacancies' 0.2 eV."}, "notes": ["Charges from +1 to −1 were calculated, in a supercell of 80 atoms whose images lie 10.4 Å apart. There, at one mean-value k-point, away from Γ, VASP relaxed seven defect structures with PBEsol, and then, with r²SCAN, the best at each charge that the defect held. A relaxation stops, often at its first step in the second functional, once it is predicted to gain under 4 meV more in the first or 8 meV in the second, and that gain is counted. One that runs out of steps may have up to 50 meV left. The size correction (after Kumagai and Oba) uses a static permittivity of 11 to 27 by axis.", "VASP then ran DD-RSH-CAM on three of the defect's structures and on the perfect cell, with the atoms held. Those are the states that were stable in r²SCAN or might become so, and the hybrid hasn't tested any other charge. The valence-band top is the perfect cell's highest level, moved by r²SCAN's step from its k-point to the true top, and the gap of 6.8 eV is DD-RSH-CAM's by our DFT code. DD-RSH-CAM's share of exact exchange falls from 100% at short range to 24% at long range, which is the inverse of the crystal's electronic permittivity, and is half way between at 0.3 Å. Where a band edge is made of d levels whose shell isn't full, DD-RSH-CAM's gap can be far too wide: by 1 to 3 eV in the monoxides from MnO to NiO (Liu et al., 2020, J. Phys.: Condens. Matter 32, 015502). In our tests it is 0.7 eV too wide in TiO₂, whose shell is empty, and in LiCoO₂, whose cobalt has no moment, it is 6.5 eV where HSE06 gives 4.2.", "Only its likeliest places were calculated, so a lower one may have been missed. Only the nearest neighbours are listed, so longer bonds may be left out.", "The remaining notes are on the crystal's structure and ground state.", "A real form can lie above another if it is made at high pressure or temperature. DFT can also misrank two forms, as r²SCAN puts rutile above anatase, and hcp Co above bcc.", "In a wide-gap oxide of Ti, V, Nb, Ta, Mo or W, the gap in r²SCAN is typically 0 to 15% below the measured edge of absorption, by our tests."], "caution": "Some of these results are doubtful; see the notes after them.", "values": {"host_band_gap_eV": 6.84, "stable_charges": null, "transition_levels": null}, "structure": {"cell": {"a": 5.209, "c": 14.218}, "sites": [["Li", "6c", 0, 0, 0.1432], ["Nb", "6c", 0, 0, 0.3562], ["O", "18f", 0.0289, 0.3173, 0.2556]], "relaxed_in": "r²SCAN", "starting_structure": "a measured one from the Crystallography Open Database"}, "ground_state": {"method": "r²SCAN", "program": "our DFT code", "energy_above_hull_meV_per_atom": 31, "magnetic_order": "none"}, "notes_on_the_results": {"notes": ["The study in r²SCAN has these doubts. A charge more negative than 0 would be unusual for this defect, and isn't counted. Whether a charge more negative than 0 is stable isn't known, since that turns on an energy that this method can't give. The hybrid ran only on its structures, so a level beside a charge of −1 isn't settled here either.", "As the Fermi level rises through the gap, the defect's charge seems to go from +1 to −1. (+1/−1) isn't settled, and came out 5.50 eV above the valence-band top and 1.35 eV below the conduction-band bottom. It takes more than one electron at once, but there the charge 0 lies 0.04 eV higher, so near that a negative U isn't shown.", "Counting from the valence-band top, the study from r²SCAN's energies, in HSE06's gap of 5.5 eV, has (+1/0) at 4.59 eV; (0/−1) at 4.63 eV. That puts (+1/0) 0.90 eV and (0/−1) 0.87 eV below HSE06's conduction-band bottom. Not all of that study's levels are settled.", "At a charge of +1, it has 6 O at 2.08 to 2.13 Å and 2 Li at 2.36 Å. At a charge of −1, it has 6 O at 2.05 to 2.13 Å and 2 Li at 2.33 Å.", "At a charge of −1, DD-RSH-CAM leaves a force of 0.7 eV/Å, net of any in the perfect cell, on an atom, so that state might gain up to some tenths of an eV by relaxing.", "At a charge of −1 the defect has more electrons than its kind usually holds. The extra electrons may be trapped on the host's atoms beside it, and no run shows whether they would be lower if trapped far away.", "The remaining notes are on the crystal's structure and ground state.", "The crystal lies 31 meV per atom above another structure of this formula, a measured one (COD 2101175) in space group R3c."]}, "run_times": {"this_property": ["Our DFT code, r²SCAN DFPT permittivity and Born charges with their ground state (10 atoms, 98 k-points, further k-points of its own for the field's response): 5 s on 16 vCPUs (AMD EPYC).", "Our DFT code, RPA@r²SCAN dielectric matrix at one q-point with its ground state (10 atoms, 4 k-points, 1,000 empty bands, 150 eV screening cutoff): 8 s on 16 vCPUs (AMD EPYC).", "Our DFT code, DD-RSH-CAM single point (10 atoms, 4×4×4 k-mesh): 18 s on 16 vCPUs (AMD EPYC).", "Our DFT code, DD-RSH-CAM's screened stand-in single point with band energies (10 atoms, 4×4×4 k-mesh, bands at 3 k-points): 26 s on 16 vCPUs (AMD EPYC).", "Our DFT code, r²SCAN single point (10 atoms, 98 k-points): 4 s on 4 vCPUs (AMD EPYC).", "Our DFT code, HSE06 single point with band energies (10 atoms, 4×4×4 k-mesh, bands at 3 k-points): 20 s on 16 vCPUs (AMD EPYC).", "Our DFT code, r²SCAN single point with band energies (10 atoms, 196 k-points, bands at 4 k-points): 6 s on 4 vCPUs (AMD EPYC).", "Our DFT code, r²SCAN DFPT Γ-point phonons, permittivity and Born charges with their ground state (10 atoms, 98 k-points, further k-points of its own for the field's response): 13 s on 16 vCPUs (AMD EPYC).", "pydefect, finite-size charge corrections, 9 runs: 2 to 5 s each on 4 vCPUs, summing to 25 s.", "Its runs, timed or not, include those on the perfect crystal, and the semilocal search for the defect's structures."]}}